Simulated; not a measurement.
{"formula": "BaFe12O19", "space_group": "P6_3/mmc", "property": "relaxed structure and ground state", "method": {"name": "PBE0", "program": "dft", "in_general": "The crystal is relaxed with density functional theory in a plane-wave PAW code, using PBE0, a hybrid functional with a quarter of exact exchange, with spin. DFT starts from a learned potential's guess (PET-MAD or PET-OMat) where that lies near the starting structure, and from the starting structure too where the guess goes far. A few collinear magnetic orders are tried wherever a moment survives, and the relaxation keeps the starting symmetry unless such an order lowers it. All this is at 0 K, for perfectly ordered crystals, without zero-point energy, spin–orbit coupling, a Hubbard U or long-range dispersion forces. Here r²SCAN relaxes each crystal first and searches its magnetic orders. PBE0 then relaxes it again on a coarser k-mesh, and its energy is corrected to the usual mesh by the change that r²SCAN shows between the two. In HSE06, where we tested it, that leaves an error of about 2 meV per atom in an insulator, and up to 20 in a metal. Where both functionals give a crystal no moments and a gap of over 0.15 eV, and r²SCAN shows that the coarser mesh displaces its structure, that is corrected in the same way."}, "structure": {"cell": {"a": 5.889, "c": 23.161}, "sites": [["Ba", "2c", "1/3", "2/3", 0.25], ["Fe", "2a", 0, 0, 0], ["Fe", "2b", 0, 0, 0.25], ["Fe", "4f", "1/3", "2/3", 0.5271], ["Fe", "4f", "1/3", "2/3", 0.6903], ["Fe", "12k", 0.1687, 0.3374, 0.1083], ["O", "4e", 0, 0, 0.1505], ["O", "4f", "1/3", "2/3", 0.0547], ["O", "6h", 0.8184, 0.6368, 0.25], ["O", "12k", 0.1569, 0.3138, 0.5518], ["O", "12k", 0.4978, -0.0044, 0.1492]], "relaxed_in": "PBE0", "starting_structure": "a measured one from the Crystallography Open Database", "before_relaxation": {"space_group": "P6_3/mmc", "cell": {"a": 5.865, "c": 23.099}, "sites": [["Ba", "2c", "1/3", "2/3", 0.25], ["Fe", "2a", 0, 0, 0], ["Fe", "2b", 0, 0, 0.25], ["Fe", "4f", "1/3", "2/3", 0.528], ["Fe", "4f", "1/3", "2/3", 0.6897], ["Fe", "12k", 0.1666, 0.3332, 0.1083], ["O", "4e", 0, 0, 0.1519], ["O", "4f", "1/3", "2/3", 0.0555], ["O", "6h", 0.812, 0.624, 0.25], ["O", "12k", 0.159, 0.318, 0.5523], ["O", "12k", 0.5, 0, 0.1493]]}}, "values": {"volume_Å3_per_atom": 10.87, "density_g_per_cm3": 5.31, "formation_energy_eV_per_atom": -1.858, "band_gap_eV": 3.48, "least_direct_gap_eV": 3.91, "magnetic_order": "ferrimagnetic", "net_spin_moment_μB_per_formula_unit": 20.0, "largest_atomic_spin_moment_μB": 4.0}, "measured": ["Measured at an unlisted temperature: a = 5.865 Å and c = 23.099 Å (Collomb et al., Journal of Magnetism and Magnetic Materials, 1986; COD 1008328). The relaxed volume is 1.1% larger. In the measured cell, the relaxed fractional coordinates put every atom within 0.07 Å of its measured place."], "notes_on_the_results": {"notes": ["Relaxed BaFe₁₂O₁₉: space group P6_3/mmc, 64 atoms in the primitive cell, 10.87 Å³ per atom, 5.31 g/cm³", "Neighbours: Ba has 12 O (6 at 2.87 and 6 at 2.95 Å) [BaO₁₂ anticuboctahedron]. Fe1, Fe4 and Fe5 have 6 O at 1.93 to 2.12 Å [FeO₆ octahedron, angles 80 to 99°]. Fe2 has 5 O (3 at 1.85 and 2 at 2.30 Å) [distorted FeO₅ trigonal bipyramid]. Fe3 has 4 O (3 at 1.89 and 1 at 1.90 Å) [FeO₄ tetrahedron]. O1 has 4 Fe (3 at 1.98 and 1 at 2.30 Å). O2 and O4 have 4 Fe at 1.89 to 2.12 Å. O3 has 3 Fe (1 at 1.85 and 2 at 2.08 Å) and 2 Ba at 2.95 Å. O5 has 3 Fe (2 at 1.93 and 1 at 1.97 Å) and 1 Ba at 2.87 Å. The shortest Fe–Fe distance is 2.77 Å and Ba–Fe 3.40 Å.", "Formation energy: −1.858 eV per atom, from bcc Ba (space group Im-3m), ferromagnetic bcc Fe (space group Im-3m) and O₂ molecules.", "Magnetism: undecided, since a doubled cell would be over our limit of 80 atoms, and so no order that alternates from cell to cell was tried. The results here are for the lowest order that was found without doubling the cell, which is ferrimagnetic, with a net moment of 20.00 μB per formula unit (μ₀M = 0.670 T). That doubt is from r²SCAN's search. Spins are parallel out to 3.04 Å, and opposed in all of the Fe1–Fe3 pairs at 3.46 Å and in all of the Fe3–Fe5 pairs at 3.49 Å. The moments within atomic spheres, whose radii are about 0.4 of each atom's shortest bond and so grow with it, are Fe1 4.00, Fe2 3.76, Fe3 −3.79, Fe4 −3.96, Fe5 3.93, O1 0.39, O2 0.09, O3 0.03, O4 0.09, O5 0.18 μB. r²SCAN searched the magnetic orders from 87 collinear starts, and its best with opposed spins was then relaxed in PBE0, as were parallel spins. In PBE0 it lies 220 meV per Fe below them. In r²SCAN itself, the best order with opposed spins lies 346 meV per Fe below parallel spins.", "r²SCAN had relaxed the crystal to 10.79 Å³ per atom.", "Band gap (PBE0): 3.48 eV, from the top of the valence bands at Γ in the majority spin to the bottom of the conduction bands at Γ in the other. The least direct gap within one spin is 3.91 eV, at a point near k = (0.16, 0, 0). On this structure r²SCAN's gap is 0.96 eV, and its least direct gap within one spin is 1.42 eV. Here k is in the reciprocal axes of the conventional cell."]}, "run_times": {"this_calculation": ["The learned potential PET-OMat, first guess at the structure, which DFT may not use (64 atoms): 13 s on 4 vCPUs (Intel Xeon).", "r²SCAN single point, 93 runs (64 atoms): from 17 s (50 k-points, light settings) to 3.2 min (50 k-points, spin-polarised, light settings) on 16 vCPUs, summing to 92 min.", "r²SCAN single point, 2 runs (64 atoms, 9 k-points, spin-polarised): 32 to 37 s each on 4 vCPUs (AMD EPYC).", "r²SCAN relaxation, 3 runs (64 atoms, 50 k-points, spin-polarised): from 47 s (5 steps) to 3.4 min (8 steps) on 16 vCPUs, summing to 5.3 min.", "PBE0 single point, 2 runs (64 atoms, 9 k-points, spin-polarised): 62 to 66 s each on 32 vCPUs (AMD EPYC).", "PBEsol+U single point, 2 runs (64 atoms, 9 k-points, spin-polarised): 25 to 28 s each on 4 vCPUs (AMD EPYC).", "PBE0 single point, 3 runs (64 atoms, 9 k-points, spin-polarised): 4.3 to 27 min each on 32 vCPUs (AMD EPYC), summing to 36 min.", "PBE0 relaxation (64 atoms, 9 k-points, spin-polarised, 5 steps): 7.1 min on 32 vCPUs (Intel Xeon).", "PBE0 relaxation (64 atoms, 9 k-points, spin-polarised, 4 steps): 11 min on 32 vCPUs (AMD EPYC).", "r²SCAN single point with band energies, 3 runs (64 atoms, 98 k-points, spin-polarised): from 63 s (bands at 14 k-points) to 4.8 min (bands at 45 k-points) on 16 vCPUs, summing to 7.0 min.", "PBE0 single point with band energies (64 atoms, 9 k-points, bands at 2 k-points, spin-polarised): 70 s on 32 vCPUs (AMD EPYC).", "Together these used 59 vCPU-hours."]}}